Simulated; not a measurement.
{"formula": "Ba3B10O17Br2", "space_group": "C2/c", "property": "relaxed structure and formation energy", "method": {"name": "r²SCAN", "program": "dft", "known_error": "On oxides and halides in our tests, it missed measured formation enthalpies by 0.07 eV per atom and volumes by 1% on average. Its competing phases and elements may have used any of our builds. Put on one zero, their energies agreed within 0.13 meV per atom in nine of ten, but about one magnetic run in fifty ended in another state."}, "notes": ["A learned potential took the relaxation's first steps, and DFT finished it. No distortion of lower symmetry was looked for, except any that an order of spins or orbitals brings, so the crystal may be unstable against one.", "The hull is built from a list of measured and predicted phases of these elements, in the same method. Most of those were relaxed by a learned potential and then loosely by DFT, which in a few left the potential's cell as it was.", "A label such as Ba1 counts that element's sites, in the structure's order.", "Our list of phases has no other structure of this formula, so none was compared.", "The gap in r²SCAN is typically 20 to 30% too narrow, by our tests."], "values": {"formation_energy_eV_per_atom": -2.759, "energy_above_hull_meV_per_atom": 0, "cohesive_energy_eV_per_atom": 6.48, "band_gap_eV": 5.18, "gap_is_direct": true, "least_direct_gap_eV": 5.18, "density_g_per_cm3": 3.69, "volume_Å3_per_atom": 13.39, "magnetic_order": "none", "dimensions_of_bonding": 3, "is_polar": false, "nearest_neighbours_Å": {"B–O": 1.35, "Ba–O": 2.67, "Ba–Br": 3.25}, "neighbours": {"Ba1": "7 O at 2.81 to 3.38 Å and 4 Br (2 at 3.52 and 2 at 3.65 Å) [1 more O at 3.86 Å]", "Ba2": "9 O at 2.67 to 3.07 Å and 1 Br at 3.25 Å", "B1, B4 and B5": "3 O at 1.35 to 1.39 Å", "B2 and B3": "4 O at 1.43 to 1.51 Å", "O1 and O9": "2 B at 1.35 to 1.48 Å (125 to 146° apart) and 1 Ba at 2.69 to 2.81 Å", "O2 and O5": "2 B at 1.36 to 1.46 Å (120 to 121° apart) and 1 Ba at 2.85 to 3.15 Å", "O3, O4 and O7": "2 B at 1.36 to 1.51 Å (119 to 130° apart) and 2 Ba at 2.81 to 3.07 Å", "O6": "2 B at 1.36 and 1.50 Å (124° apart) and 2 Ba at 2.71 and 3.38 Å", "O8": "2 B at 1.38 and 1.39 Å (120° apart) and 1 Ba at 2.67 Å", "Br": "3 Ba (1 at 3.25, 1 at 3.52 and 1 at 3.65 Å)"}, "shortest_distances_of_other_pairs_Å": {"Ba–B": 3.15}, "lowest_mixture_of_other_formulas": [{"formula": "Ba2B10O17", "space_group": "P-1", "share_of_atoms": 0.906, "formation_energy_eV_per_atom": -2.769, "structure_is_from": "the Materials Project"}, {"formula": "BaBr2", "space_group": "Pnma", "share_of_atoms": 0.094, "formation_energy_eV_per_atom": -2.547, "structure_is_from": "the Materials Project"}], "energy_above_that_mixture_meV_per_atom": -11}, "measured": ["Measured at an unlisted temperature: a = 11.656 Å, b = 6.647 Å, c = 22.485 Å and β = 102.93° (Han et al., Dalton Transactions, 2018; COD 7047926). The relaxed volume is 1.0% larger. In the measured cell, the relaxed fractional coordinates put every atom within 0.03 Å of its measured place.", "Measured: volume 13.26 Å³/atom (293 K, diffraction)."], "structure": {"cell": {"a": 11.688, "b": 6.669, "c": 22.548, "beta": 102.76}, "sites": [["Ba", "4e", 0, 0.1481, 0.25], ["Ba", "8f", 0.1132, 0.2808, 0.0557], ["B", "8f", 0.0244, 0.3324, 0.8093], ["B", "8f", 0.0318, 0.2211, 0.9129], ["B", "8f", 0.113, 0.4426, 0.3923], ["B", "8f", 0.1641, 0.087, 0.4276], ["B", "8f", 0.1791, 0.1779, 0.5708], ["O", "4e", 0, 0.727, 0.25], ["O", "8f", 0.0038, 0.1876, 0.8485], ["O", "8f", 0.0543, 0.4314, 0.9295], ["O", "8f", 0.0617, 0.1381, 0.5586], ["O", "8f", 0.0713, 0.4844, 0.3275], ["O", "8f", 0.0841, 0.2268, 0.4017], ["O", "8f", 0.1405, 0.1044, 0.9417], ["O", "8f", 0.2175, 0.3625, 0.5553], ["O", "8f", 0.2422, 0.469, 0.409], ["Br", "8f", 0.2252, 0.4223, 0.1943]], "relaxed_in": "r²SCAN", "before_relaxation": {"source": "a measured one from the Crystallography Open Database", "space_group": "C2/c", "cell": {"a": 11.656, "b": 6.647, "c": 22.485, "beta": 102.93}, "sites": [["Ba", "4e", 0, 0.1474, 0.25], ["Ba", "8f", 0.1135, 0.2806, 0.0554], ["B", "8f", 0.0235, 0.3328, 0.8093], ["B", "8f", 0.0315, 0.2211, 0.9131], ["B", "8f", 0.112, 0.4431, 0.3927], ["B", "8f", 0.1628, 0.0855, 0.427], ["B", "8f", 0.1803, 0.1781, 0.5715], ["O", "4e", 0, 0.7265, 0.25], ["O", "8f", 0.0032, 0.1874, 0.8484], ["O", "8f", 0.0539, 0.4322, 0.9299], ["O", "8f", 0.0616, 0.137, 0.5582], ["O", "8f", 0.0705, 0.4839, 0.3275], ["O", "8f", 0.0834, 0.2254, 0.4018], ["O", "8f", 0.141, 0.105, 0.9417], ["O", "8f", 0.2171, 0.3636, 0.5565], ["O", "8f", 0.2428, 0.4693, 0.4094], ["Br", "8f", 0.2249, 0.4191, 0.1946]]}}, "notes_on_the_results": {"notes": ["Through its 7 O and 4 Br, Ba1 shares edges with 2 Ba and 4 B, and corners with 6 Ba and 6 B. Through its 9 O and 1 Br, Ba2 shares a face with 1 B, edges with 4 Ba and 3 B, and corners with 1 Ba and 9 B. Through its 3 to 4 O, each B shares a face with 0 to 1 Ba, edges with 0 to 2 Ba, and corners with 1 to 4 Ba and 3 to 4 B (B–O–B 119 to 146°).", "The formation energy is relative to bcc Ba, α-rhombohedral B, O₂ molecules and solid Br₂.", "The relaxed crystal is itself among the listed phases, and the Materials Project or the COD lists a sample in its space group.", "No moments survive from a start with parallel spins.", "The band gap is direct, at Γ."]}, "run_times": {"relaxation_and_ground_state": ["The learned potential PET-MAD, first guess at the structure, which DFT may not use (64 atoms): 30 s on 4 vCPUs (AMD EPYC).", "r²SCAN single point, 2 runs (64 atoms): 17 s (12 k-points, spin-polarised) and 23 s (60 k-points) on 16 vCPUs (AMD EPYC).", "r²SCAN relaxation (64 atoms, 12 k-points, 6 steps): 18 s on 16 vCPUs (AMD EPYC).", "r²SCAN single point with band energies, 2 runs (64 atoms, 12 k-points): 15 s (bands at 11 k-points) and 35 s (bands at 47 k-points) on 16 vCPUs (AMD EPYC).", "Together these used 31 vCPU-minutes."]}}